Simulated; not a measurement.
{"formula": "Al2TeO6", "space_group": "Pnnm", "property": "relaxed structure and formation energy", "method": {"name": "r²SCAN", "program": "dft", "known_error": "On oxides and halides in our tests, it missed measured formation enthalpies by 0.07 eV per atom and volumes by 1% on average. Its competing phases and elements may have used any of our builds. Put on one zero, their energies agreed within 0.13 meV per atom in nine of ten, but about one magnetic run in fifty ended in another state."}, "notes": ["A learned potential took the relaxation's first steps, and DFT finished it. No distortion of lower symmetry was looked for, except any that an order of spins or orbitals brings, so the crystal may be unstable against one.", "The values with spin–orbit coupling rest on a further run, with no atom moved. All the others leave it out.", "The hull is built from a list of measured and predicted phases of these elements, in the same method. Most of those were relaxed by a learned potential and then loosely by DFT, which in a few left the potential's cell as it was.", "A label such as O1 counts that element's sites, in the structure's order.", "The formation energy is relative to fcc Al, trigonal Te and O₂ molecules.", "The gap in r²SCAN is typically 20 to 30% too narrow, by our tests."], "values": {"formation_energy_eV_per_atom": -2.292, "energy_above_hull_meV_per_atom": 88, "cohesive_energy_eV_per_atom": 5.24, "band_gap_eV": 3.84, "gap_is_direct": true, "least_direct_gap_eV": 3.84, "density_g_per_cm3": 5.05, "volume_Å3_per_atom": 10.14, "magnetic_order": "none", "formation_energy_with_spin_orbit_eV_per_atom": -2.284, "band_gap_with_spin_orbit_eV": 3.85, "least_direct_gap_with_spin_orbit_eV": 3.85, "dimensions_of_bonding": 3, "is_polar": false, "nearest_neighbours_Å": {"Al–O": 1.86, "Te–O": 1.88}, "neighbours": {"Al": "6 O (2 at 1.86, 2 at 1.96 and 2 at 1.97 Å) [AlO₆ octahedron, angles 77 to 102°]", "Te": "6 O (2 at 1.88 and 4 at 1.93 Å) [TeO₆ octahedron, angles 83 to 97°]", "O1": "1 Te at 1.88 Å and 2 Al at 1.96 Å", "O2": "2 Al at 1.86 and 1.97 Å and 1 Te at 1.93 Å"}, "shortest_distances_of_other_pairs_Å": {"Al–Al": 3.07}, "lowest_mixture_of_other_formulas": [{"formula": "Al2O3", "space_group": "R-3c", "share_of_atoms": 0.556, "formation_energy_eV_per_atom": -3.308, "structure_is_from": "the Materials Project"}, {"formula": "TeO3", "space_group": "R-3c", "share_of_atoms": 0.444, "formation_energy_eV_per_atom": -0.932, "structure_is_from": "the Materials Project"}], "energy_above_that_mixture_meV_per_atom": -40}, "structure": {"cell": {"a": 4.475, "b": 4.982, "c": 8.182}, "sites": [["Al", "4e", 0, 0, 0.1874], ["Te", "2c", 0, 0.5, 0], ["O", "4g", 0.2008, 0.1674, 0], ["O", "8h", 0.2364, 0.6683, 0.1693]], "relaxed_in": "r²SCAN", "before_relaxation": {"source": "a calculated one from the Alexandria database", "space_group": "Pnnm", "cell": {"a": 4.543, "b": 5.039, "c": 8.265}, "sites": [["Al", "4e", 0, 0, 0.1879], ["Te", "2c", 0, 0.5, 0], ["O", "4g", 0.1997, 0.1666, 0], ["O", "8h", 0.2362, 0.6691, 0.17]]}}, "notes_on_the_results": {"notes": ["Through its 6 O, Al shares edges with 1 Al and 2 Te, and corners with 4 Al (Al–O–Al 132°) and 2 Te. Through its 6 O, Te shares edges with 4 Al, and corners with 4 Al.", "The crystal lies 88 meV per atom above another structure of this formula, one built by analogy with a form of Ga₂TeO₆, in space group P4_2/mnm. That structure has a formation energy of −2.380 eV per atom and 9.6 Å³ per atom, and is listed with 18 atoms in its primitive cell. On its own mesh of k-points, that structure's gap is 3.1 eV in r²SCAN.", "No moments survive from a start with parallel spins.", "The band gap is direct, at Γ."]}, "run_times": {"relaxation_and_ground_state": ["The learned potential PET-MAD, first guess at the structure, which DFT may not use (18 atoms): 16 s on 4 vCPUs (AMD EPYC).", "r²SCAN single point, 3 runs (18 atoms): from 6 s (36 k-points) to 14 s (48 k-points, spin-polarised) on 4 vCPUs (AMD EPYC), summing to 33 s.", "r²SCAN relaxation (18 atoms, 48 k-points, 5 steps): 10 s on 4 vCPUs (AMD EPYC).", "r²SCAN single point with band energies (18 atoms, 48 k-points, bands at 87 k-points): 6 s on 16 vCPUs (AMD EPYC).", "r²SCAN single point with band energies (18 atoms, 48 k-points, bands at 4 k-points): 6 s on 4 vCPUs (AMD EPYC).", "r²SCAN+SOC single point with band energies (18 atoms, 36 k-points, bands at 11 k-points): 7 s on 16 vCPUs (AMD EPYC).", "Together these used 7.8 vCPU-minutes."]}}